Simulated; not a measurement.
{"formula": "MnPd2", "space_group": "Pnma", "property": "magnetocrystalline anisotropy and orbital moments", "method": {"name": "r²SCAN with spin–orbit coupling, in the projected form, by second variation, summed by tetrahedra, without the spins' canting", "program": "dft", "known_error": "On 20 ferromagnetic metals in our tests, given their measured structures and orders, it had the measured easy direction for 16 and the anisotropy constant within a factor of two for 10, but another order can reverse its sign. r²SCAN has no unique form for spins that can tilt. On 60 random magnets with small cells, in the DFT code but with smearing, older PAW data and coarser k-meshes, the spin–orbit part in its multicollinear form, which we trust less, differed from the projected form's by a median of 21%, and had the other sign for 6."}, "notes": ["In the calculated order, spins are opposed in all of the Mn–Mn pairs at 2.98 Å and in none at 3.74 Å. The real crystal's pattern can be another.", "The anisotropy is for 0 K, and includes the dipolar energy. We haven't tested the orbital moments against measurements.", "An element's sites are numbered as they come in the structure.", "The remaining notes are on the crystal's structure and ground state.", "r²SCAN can give a metal moments that are too large, or that the real one lacks, and can choose the wrong order.", "r²SCAN's large moments on Mn made several metals' volumes over 5% too large in our tests."], "values": {"anisotropy_constant_MJ_per_m3": 0.32, "anisotropy_energy_meV_per_magnetic_atom": 0.09, "easy_axis": "b", "hard_axis": "c", "direction_is_clear_of_the_k_point_error": true, "orbital_moments_μB": {"spins along b": {"Mn": 0.015, "Pd1": 0.002, "Pd2": 0.0}, "spins along a": {"Mn": 0.014, "Pd1": 0.004, "Pd2": 0.003}}}, "structure": {"cell": {"a": 5.465, "b": 4.005, "c": 8.144}, "sites": [["Mn", "4c", 0.1465, 0.25, 0.0932], ["Pd", "4c", 0.0956, 0.25, 0.7617], ["Pd", "4c", 0.1428, 0.25, 0.4237]], "relaxed_in": "r²SCAN", "starting_structure": "a calculated one from the Materials Project"}, "ground_state": {"method": "r²SCAN", "program": "dft", "energy_above_hull_meV_per_atom": 0, "magnetic_order": "antiferromagnetic"}, "notes_on_the_results": {"notes": ["Spin–orbit coupling is added to the collinear state by second variation. In r²SCAN the spin moments within atomic spheres are Mn ±4.16, Pd1 ±0.06 μB.", "The easiest direction is b. Spins along a cost 0.090 meV per magnetic atom more, and along c, the hardest, 0.110. The barrier between the first two is K = 0.322 MJ/m³, to within about 0.019 from the k-points and how they are summed.", "In meV per magnetic atom, the energy along a less that along b is made of +0.105 from spin–orbit coupling in second variation with smearing, −0.007 from removing the smearing and −0.008 from the dipolar fields between the atoms (without a sample's shape). Half the change in each element's spin–orbit energy is Mn +0.015, Pd +0.091. That splits what two elements cause together equally between them, and would add up to the first part if second order were exact.", "Orbital moments are means over a site's atoms, projected on orthogonalised (Löwdin) atomic orbitals, in second variation, and positive where parallel to the atom's spin.", "The dipolar part is summed over the spin density of the run without spin–orbit coupling. It leaves out each atom's field on itself, taking an atom to be all the points that lie nearest to it.", "In its projected form, r²SCAN sees the spin density only along the direction that is being tested, so a tilt of the spins away from that direction has no exchange field. Symmetry lets the spins cant when they lie along some of these directions. The projected form leaves out the energy of that canting, which can exceed the whole anisotropy, and reverse its sign.", "The finest k-mesh has 8,505 points. The directions' energies are summed on it by tetrahedra, which have no smearing but converge more slowly with the k-mesh. The density, the spin and orbital moments and the elements' shares have a Gaussian smearing of 0.1 eV. The PAW data and the cutoff, of 528 eV, are the defaults of the DFT code."]}, "run_times": {"this_property": ["r²SCAN single point (12 atoms, 315 k-points, spin-polarised): 2.6 min on 8 vCPUs (Intel Xeon).", "NumPy and SciPy, dipolar sum over the spin density: 5 s on 8 vCPUs (Intel Xeon).", "r²SCAN single point with force-theorem magnetic anisotropy, continued from the converged state, 2 runs (12 atoms, 315 k-points, spin-polarised): 13 min (2,520-point k-mesh for the non-self-consistent bands) and 21 min (8,505-point k-mesh for the non-self-consistent bands) on 8 vCPUs (Intel Xeon).", "Together these used 4.9 vCPU-hours."]}}